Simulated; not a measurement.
{"material": "Fm-3m ZrO₂(111), distorted by relaxation, on Fm-3m Pd(111)", "what": "A dielectric film's permittivity, and the inverse capacitance of its ideal interface, calculated in r²SCAN+rVV10", "check_against_measurements": "The interface capacitance from this method failed its check against measurements, so it is only an ideal, abrupt interface's and shouldn't be taken for a real device's. On six measured capacitors it did worse than guessing, being about 60 m²/F too low for two of amorphous Al₂O₃, for which sapphire stood in, and from 7 too low to 9 too high for the others. The permittivities were far better than guessing, but also missed the bars that were set beforehand: the static one through a few crystals with soft modes, and the electronic one narrowly.", "cell": {"method": "Both lattices are from r²SCAN+rVV10 in VASP, and the electrode is strained to fit the film. This is the pair's smallest fit, whose faces needn't be those that would grow. The learned potential PET-MAD, with D3's dispersion, relaxed 32 placings and chose the endings and how the two lie. r²SCAN+rVV10 in our DFT code then relaxed the stack to 0.01 eV/Å, within any symmetry that it nearly had, and with the electrode's last 3 Å held where that potential left it. The DFT runs have no spin. It wasn't searched for unstable modes, and nothing tests whether the two would react.", "film": {"bulk_lattice_lengths_A": [5.081, 5.081, 5.081], "atoms": 96, "thickness_between_outer_atoms_A": 22.4, "plane_at_the_interface_before_relaxing": "4 O"}, "electrode": {"bulk_lattice_lengths_A": [3.897, 3.897, 3.897], "atoms": 35, "thickness_between_outer_atoms_A": 9.2, "plane_at_the_interface_before_relaxing": "7 Pd", "strain_in_the_plane": "−1.5% and −1.5%"}, "shortest_distance_across": "2.12 Å, from the electrode's Pd to the film's O"}, "warnings": ["Some of these results are doubtful; see the notes after them."], "definitions": "The permittivity is along the film's normal. For a film of thickness t, 1/C per area is t/(ε ε₀) plus this one interface's inverse capacitance, and a capacitor's other interface adds its own. t counts from where the film would begin if all its atoms had the density of its middle, and each Å by which that plane is moved into the film adds 11.29/ε m²/F. A negative value only means that the film acts thinner than t. The added oxide thickness is the same quantity in Å of SiO₂. The electrode's imperfect screening is included. A small part of that, the Fermi level's rise within its bands, was worked out from its levels outside the program. Here t counts from 1.43 Å above the electrode's highest atom. Our DFT code's own output counts t from the input's dielectric_boundary, midway between the two sides, and lacks that small part, so it prints another value.", "with_relaxed_ions": {"method": "r²SCAN+rVV10, on 4×4 k-points with 0.15 eV of Gaussian smearing. A charged sheet over the film draws in 3×10¹² electrons per cm², and the values come from a straight line through the potential's change in the film. The ions relax in its field, at 0 K, with the film free along its normal and in shear but clamped in its plane. Constant forces cancel those that the first relaxation left.", "program": "Our DFT code (PAW, 500 eV)", "known_error": "The permittivity was a median of 4% from measurements at room temperature, on 39 crystals, but four of the five measured above 30 came out 18 to 110% too high. The inverse capacitance failed its check, and in trials on about 40 stacks a thicker film, a tighter relaxation or an electrode's finer k-mesh moved it by up to 0.8 m²/F, but for one that then fell into another structure.", "warnings": ["Some of these results are doubtful; see the notes after them."], "errors_from_the_lines_bend_and_any_leak_alone": {"permittivity": 0.4, "inverse_capacitance_m2_per_F": 0.05}, "static_permittivity": 35.8, "inverse_interface_capacitance_m2_per_F": 0.8, "added_oxide_thickness_A": 0.3, "notes_on_the_results": {"warnings": ["The gate stack's results may be inaccurate because the permittivity varies by 1.2% near the middle of the film. Use a thicker film of one material.", "So high a permittivity rests on a soft mode, and is very sensitive to the lattice and the temperature."]}}, "with_frozen_ions": {"method": "r²SCAN+rVV10, on 4×4 k-points with 0.15 eV of Gaussian smearing. A charged sheet over the film draws in 3×10¹² electrons per cm², and the values come from a straight line through the potential's change in the film. The ions are frozen.", "program": "Our DFT code (PAW, 500 eV)", "known_error": "The permittivity was 5% too high on average, against 36 measured crystals. This inverse capacitance wasn't compared with measurements. A k-mesh twice as fine moved it by up to 0.3 m²/F on ten electrodes. VASP repeated it within 0.5 on five of the six stacks that had a value in both codes.", "errors_from_the_lines_bend_and_any_leak_alone": {"permittivity": 0.007, "inverse_capacitance_m2_per_F": 0.04}, "electronic_permittivity": 5.18, "inverse_interface_capacitance_m2_per_F": 0.1, "added_oxide_thickness_A": 0.0}, "bulk_crystal": {"method": "The dielectric response of the film's bulk crystal in r²SCAN+rVV10, along the film's normal, at 0 K and in a fixed cell", "program": "our DFT code", "known_error": "Against measurements, the electronic value was 5% too high on average (41 crystals). The static one was a median of 5% off (43), but up to 60% too high where a mode is soft, and over three times too high in rutile.", "pressure_at_this_lattice_GPa": -0.4, "static_permittivity": 37.8, "electronic_permittivity": 5.33}, "structure": {"about": "As relaxed above. The first 96 atoms are the film's.", "cell_in_the_plane_A": [[7.185, 0.0], [-3.593, 6.223]], "symbols": "O Zr O O Zr O O Zr O O Zr O O Zr O O Zr O O Zr O O Zr O O Zr O O Zr O O Zr O O Zr O O Zr O O Zr O O Zr O O Zr O O Zr O O Zr O O Zr O O Zr O O Zr O O Zr O O Zr O O Zr O O Zr O O Zr O O Zr O O Zr O O Zr O O Zr O O Zr O O Zr O Pd Pd Pd Pd Pd Pd Pd Pd Pd Pd Pd Pd Pd Pd Pd Pd Pd Pd Pd Pd Pd Pd Pd Pd Pd Pd Pd Pd Pd Pd Pd Pd Pd Pd Pd", "positions_A": "1.80 0.92 39.48; -0.03 2.06 38.71; -3.75 6.31 37.92; 0.13 2.15 36.52; 3.60 6.22 35.82; 1.80 0.84 35.01; -0.14 0.08 33.54; 1.80 1.04 32.86; 0.19 2.18 32.04; 1.80 0.87 30.59; 0.00 2.08 29.91; -0.18 0.11 29.08; 0.15 2.16 27.63; 0.00 0.00 26.94; 1.80 0.82 26.12; -0.15 0.09 24.67; 1.80 1.04 23.99; 0.19 2.18 23.16; 1.80 0.85 21.70; 0.02 2.09 21.02; 6.99 0.12 20.17; 0.22 2.22 18.72; 7.17 -0.01 18.11; 1.76 0.79 17.21; -0.10 4.21 39.48; -1.80 5.19 38.80; -1.80 2.93 37.92; -1.80 5.19 36.73; 5.39 3.12 35.82; -0.17 4.25 35.01; 5.39 2.95 33.54; 0.00 4.15 32.86; -1.80 5.19 32.35; -0.14 4.23 30.59; -1.80 5.19 29.89; 5.39 2.90 29.08; -1.80 5.19 27.86; -1.80 3.11 26.94; -0.18 4.26 26.12; -1.80 2.94 24.67; 0.00 4.15 23.99; -1.80 5.19 23.48; -0.16 4.24 21.70; -1.80 5.19 21.02; 5.38 2.88 20.17; -1.80 5.19 18.99; 5.40 3.11 18.11; -0.20 4.31 17.21; 5.39 1.04 39.65; 3.62 2.06 38.71; 0.15 6.31 37.92; 3.46 2.15 36.52; -0.01 6.22 35.82; 5.39 1.04 35.30; 3.73 0.08 33.54; 5.39 1.04 32.86; 3.41 2.18 32.04; 5.39 1.04 30.82; 3.59 2.08 29.91; 3.78 0.11 29.08; 3.45 2.16 27.63; 3.60 0.00 26.94; 5.39 1.04 26.44; 3.74 0.09 24.67; 5.39 1.04 23.95; 3.40 2.18 23.16; 5.39 1.04 21.93; 3.57 2.09 21.02; 3.80 0.11 20.17; 3.36 2.19 18.72; 3.59 0.01 18.11; 5.39 1.04 17.59; 3.69 4.21 39.48; 1.80 5.22 38.71; 1.80 3.11 38.19; 1.80 5.04 36.52; 1.80 3.11 35.85; 3.76 4.25 35.01; 1.80 3.11 33.79; 3.59 4.15 32.86; 1.80 4.97 32.04; 3.74 4.23 30.59; 1.80 5.19 29.91; 1.80 3.11 29.39; 1.80 5.02 27.63; 1.80 3.11 26.93; 3.78 4.26 26.12; 1.80 3.11 24.90; 3.59 4.15 23.99; 1.80 4.97 23.16; 3.75 4.24 21.70; 1.80 5.16 21.02; 1.80 3.11 20.66; 1.81 4.93 18.72; 1.80 3.11 17.71; 3.83 4.24 17.21; 2.82 0.15 6.00; -0.26 4.89 8.29; 2.31 1.63 10.56; 2.84 0.13 12.87; 3.87 1.34 15.12; 0.77 1.93 6.00; 1.28 0.45 8.29; 0.25 3.41 10.56; 0.77 1.92 12.82; 1.80 3.11 15.10; 3.85 5.48 6.00; 4.36 4.00 8.29; -0.26 0.74 10.55; 3.86 5.50 12.87; 1.31 0.47 15.15; -1.28 3.70 6.00; -0.77 2.22 8.29; -1.80 5.19 10.59; -1.30 3.70 12.87; -0.24 4.85 15.15; 5.39 1.04 6.00; 2.31 5.78 8.29; 4.88 2.52 10.55; 5.39 1.04 12.80; -0.77 2.20 15.12; 1.28 4.59 6.00; 1.80 3.11 8.29; 0.76 6.08 10.55; 1.28 4.60 12.82; 2.29 5.79 15.12; 3.34 2.82 6.00; 3.85 1.33 8.29; 2.82 4.30 10.56; 3.34 2.82 12.82; 4.33 4.01 15.15"}, "notes_on_the_results": {"warnings": ["In the film's middle, bonds have changed by 0.10 Å rms and the spacing by +0.9%. So it is no longer quite the named crystal."]}, "run_times": ["structure search with the learned potential PET-MAD and D3 (131 atoms): 241 s on 16 vCPUs (AMD EPYC).", "r²SCAN+rVV10 relaxation of the stack in our DFT code (131 atoms): 240 s on 16 vCPUs (AMD EPYC).", "r²SCAN+rVV10 gating of the stack with frozen ions in our DFT code (131 atoms): 380 s on 16 vCPUs (AMD EPYC).", "r²SCAN+rVV10 gating of the stack with relaxed ions in our DFT code (131 atoms): 554 s on 32 vCPUs (AMD EPYC).", "r²SCAN+rVV10 dielectric response of the bulk crystal in our DFT code (3 atoms): 14 s on 16 vCPUs (AMD EPYC)."]}